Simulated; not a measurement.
{"formula": "CePd5Ge3", "space_group": "Pnma", "property": "electric field gradients and quadrupole couplings", "method": {"name": "r²SCAN", "program": "our DFT code", "known_error": "In our tests on 74 crystals, none a known magnet or with a U, 83 quadrupole couplings lay typically 10% from the measured ones, but small ones can be far off, and in four salts with nearly degenerate d orbitals Fe's Mössbauer splittings were mostly 1.6 to 3 times too large."}, "notes": ["The gradients are for atoms at rest. Vzz is the tensor's principal value of largest size. A coupling is the size of eQVzz/h, for the isotope's tabulated quadrupole moment Q (Stone, IAEA, INDC(NDS)-0833, 2021). A site's number counts its element's sites in the structure's order.", "Spin–orbit coupling is left out, which can move the gradients at and beside Ce. In our tests it moved some heavy elements' by next to nothing, and Bi's in Bi₂Se₃ by over half.", "The gradients are those of the magnetic state, whose order, uneven filling of the orbitals or slight distortion can give a site a gradient or an asymmetry that the structure's symmetry forbids. Where it makes a site's atoms differ, the largest is given. An NQR line leaves out the hyperfine field of that order, which would split it.", "The remaining notes are on the crystal's structure and ground state.", "r²SCAN leaves the 4f electron of trivalent Ce at the Fermi level, which can make an insulator a metal. A partly filled 4f shell has several states in r²SCAN, and a calculation can end in one that is up to 0.1 eV per atom above the lowest.", "r²SCAN can give a metal moments that are too large, or that the real one lacks, and can choose the wrong order."], "caution": "Some of these results are doubtful; see the notes after them.", "structure": {"cell": {"a": 20.296, "b": 4.138, "c": 7.322}, "sites": [["Ce", "4c", 0.1455, 0.25, 0.1221], ["Pd", "4c", 0.0135, 0.25, 0.3796], ["Pd", "4c", 0.1154, 0.25, 0.6457], ["Pd", "4c", 0.2949, 0.25, 0.9293], ["Pd", "4c", 0.3003, 0.25, 0.3239], ["Pd", "4c", 0.4941, 0.25, 0.6285], ["Ge", "4c", 0.2375, 0.25, 0.6254], ["Ge", "4c", 0.4151, 0.25, 0.907], ["Ge", "4c", 0.4245, 0.25, 0.3492]], "relaxed_in": "r²SCAN", "starting_structure": "a calculated one from the Materials Project"}, "values": {"sites": {"Ce": {"Vzz_1e21_V_per_m2": null}, "Pd1": {"Vzz_1e21_V_per_m2": 4.09, "asymmetry": 0.05, "isotope": "105Pd", "quadrupole_coupling_size_MHz": 65.3, "highest_NQR_line_MHz": 19.6}, "Pd2": {"Vzz_1e21_V_per_m2": -2.4, "asymmetry": 0.12, "isotope": "105Pd", "quadrupole_coupling_size_MHz": 38.4, "highest_NQR_line_MHz": 11.5}, "Pd3": {"Vzz_1e21_V_per_m2": -2.57, "asymmetry": 0.06, "isotope": "105Pd", "quadrupole_coupling_size_MHz": 41.0, "highest_NQR_line_MHz": 12.3}, "Pd4": {"Vzz_1e21_V_per_m2": -1.76, "asymmetry": 0.88, "isotope": "105Pd", "quadrupole_coupling_size_MHz": 28.0, "highest_NQR_line_MHz": 7.55}, "Pd5": {"Vzz_1e21_V_per_m2": -3.61, "asymmetry": 0.83, "isotope": "105Pd", "quadrupole_coupling_size_MHz": 57.7, "highest_NQR_line_MHz": 15.7}, "Ge1": {"Vzz_1e21_V_per_m2": -1.53, "asymmetry": 0.25, "Vzz_axis": "at 20° to its shortest bond (to Pd)", "isotope": "73Ge", "quadrupole_coupling_size_MHz": 7.27, "highest_NQR_line_MHz": 1.21}, "Ge2": {"Vzz_1e21_V_per_m2": 6.87, "asymmetry": 1.0, "isotope": "73Ge", "quadrupole_coupling_size_MHz": 32.5, "highest_NQR_line_MHz": 4.96}, "Ge3": {"Vzz_1e21_V_per_m2": -6.02, "asymmetry": 0.2, "Vzz_axis": "at 34° to its shortest bond (to Pd)", "isotope": "73Ge", "quadrupole_coupling_size_MHz": 28.5, "highest_NQR_line_MHz": 4.74}}}, "ground_state": {"method": "r²SCAN", "program": "our DFT code", "energy_above_hull_meV_per_atom": 0, "magnetic_order": "ferromagnetic", "kind_of_order_is_decided_in_this_method": false}, "notes_on_the_results": {"notes": ["In 10²¹ V/m², Vzz comes out as +3.52 (asymmetry 0.87) at Ce. That isn't given as a value, since the f shell may be partly filled, and this calculation can't be relied on for which of its orbitals are filled.", "By Löwdin's projections, Ge1's p orbital along the axis of Vzz holds 1.00 electrons, and the two across it 0.99 each on average; Ge2's p orbital along the axis of Vzz holds 0.87 electrons, and the two across it 0.99 each on average; Ge3's p orbital along the axis of Vzz holds 1.03 electrons, and the two across it 0.93 each on average. These counts move charge from anions to cations, so they compare only between sites with like neighbours, and to about 0.03 electron. In our tests an imbalance of under 0.2 electron followed the gradient poorly.", "The gradient at Pd1, Pd2, Pd3, Pd4 and Pd5 is what is left of large parts that cancel. In our repeats of gradients over 0.3 × 10²¹ V/m² that passed our other checks, our DFT code's and VASP's sizes differed by over a quarter at 3 of 36 sites of Pd and 12 of 55 of Pt.", "At Pd1, Pd2, Pd3, Pd4 and Pd5, a coarser mesh of k-points may change the gradient by up to a quarter, or by 0.04 × 10²¹ V/m² where it is small.", "Where the asymmetry is near 1, Vzz's sign and axis say little.", "The remaining notes are on the crystal's structure and ground state.", "The magnetic order is undecided, since the runs disagree on how the lowest states rank.", "The magnetic order is in doubt, since the runs that ranked the orders may have filled the orbitals differently."]}, "run_times": {"this_property": ["Our DFT code, r²SCAN single point with electric field gradients, 2 runs (36 atoms, spin-polarised): 12 min (180 k-points) and 21 min (100 k-points) on 32 vCPUs (Intel Xeon).", "Our DFT code, r²SCAN single point (36 atoms, 160 k-points, spin-polarised): 13 min on 16 vCPUs (Intel Xeon).", "Together these used 21 vCPU-hours."]}}